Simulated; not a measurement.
{"formula": "RbYPo2", "space_group": "R-3m", "property": "spin–orbit splittings at the band edges", "method": {"name": "r²SCAN with spin–orbit coupling", "program": "dft", "known_error": "In our tests on 11 semiconductors with no atom heavier than tellurium, r²SCAN's split-off energies were typically 5% under the measured ones (in Carrier and Wei, arXiv:cond-mat/0403409), while its gaps are usually too narrow, and its spin splittings have had only one test against measurement (Sakano et al., arXiv:1205.3005)."}, "notes": ["The bands, and so the gap, were made self-consistent with spin–orbit coupling, with no atom moved.", "The crystal has an inversion, which with time reversal keeps every level twofold, so no band's spins are split.", "Coordinates of k are in the reciprocal axes of the conventional cell.", "The remaining notes are on the crystal's structure and ground state.", "Nearly all the compounds of Po from which the hull is built are copies of like elements' compounds, so a missing competing phase is likelier than usual.", "Without spin–orbit coupling, the gap in r²SCAN+rVV10 of a compound of Pb, Bi or Po can be far wider than the real one, as it is in PbTe and Bi₂Te₃.", "With spin–orbit coupling a gap in r²SCAN+rVV10 is usually too narrow, so it needn't be nearer the real one than the gap without."], "values": {"r²SCAN_gap_without_the_coupling_eV": 1.43, "r²SCAN_gap_with_the_coupling_eV": 0.63, "valence_top_at": "Γ", "conduction_bottom_at": "zone-boundary point k = (0, 0.5, 1)", "valence_spin_splitting_meV": 0, "valence_spin_splitting_coefficient_α_eV_Å": 0, "conduction_spin_splitting_meV": 0, "conduction_spin_splitting_coefficient_α_eV_Å": 0}, "structure": {"cell": {"a": 4.586, "c": 25.856}, "sites": [["Rb", "3a", 0, 0, 0], ["Y", "3b", 0, 0, 0.5], ["Po", "6c", 0, 0, 0.2349]], "relaxed_in": "r²SCAN+rVV10", "starting_structure": "a guess, made by putting other elements into another crystal's structure, with its cell estimated from like compounds, by learned potentials and a fit to DFT's volumes"}, "ground_state": {"method": "r²SCAN+rVV10", "program": "dft", "energy_above_hull_meV_per_atom": 0, "magnetic_order": "none"}, "notes_on_the_results": {"notes": ["Without the coupling, the valence edge at Γ has three levels within 477 meV. With it, the second pair of levels there lies 369 meV lower than the first, and the third 1.85 eV lower. The closest fit to one threefold level has a split-off energy of 1.62 eV. That doesn't count as a value, since levels so far apart may be unrelated, and fit by chance.", "Without the coupling, the conduction edge isn't a threefold level that lies clear of the other bands, so it gets no split-off energy."]}, "run_times": {"this_property": ["r²SCAN single point, 2 runs (4 atoms): 4 s (64 k-points) and 10 s (256 k-points) on 4 vCPUs (Intel Xeon).", "r²SCAN single point with band energies, 2 runs (4 atoms, 64 k-points): 7 s (bands at 14 k-points) and 10 s (bands at 48 k-points) on 4 vCPUs (Intel Xeon).", "r²SCAN+SOC single point with band energies (4 atoms, 64 k-points, with a search for the band edges over many further k-points): 31 s on 16 vCPUs (Intel Xeon).", "Together these used 10 vCPU-minutes."]}}